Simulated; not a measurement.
{"formula": "Rb2LiLuCl6", "space_group": "Fm-3m", "property": "refractive index and optical absorption", "method": {"name": "r²SCAN+rVV10 by independent particles, moved to HSE06's gap, without excitons, local fields, phonons or spin–orbit coupling", "program": "dft", "known_error": "In our tests on 54 crystals with direct gaps over 1.2 eV, it missed the refractive index measured below the gap by 3% on average, while Abbe numbers were about a quarter too high, and absorption near the edge was often only half the measured."}, "notes": ["The onsets rest on HSE06's gap, which is too narrow in such halides, and leave out excitons, which lower a real edge and so take back part of that error. In our tests on five, that gap lay from 1.5 eV under the measured edge of absorption to 0.3 above it.", "The remaining notes are on the crystal's structure and ground state.", "The gap of a halide in r²SCAN+rVV10 is typically 25 to 35% too narrow, by our tests."], "caution": "Some of these results are doubtful; see the notes after them.", "structure": {"cell": {"a": 10.156}, "sites": [["Rb", "8c", 0.25, 0.25, 0.25], ["Li", "4a", 0, 0, 0], ["Lu", "4b", 0.5, 0.5, 0.5], ["Cl", "24e", 0.2481, 0, 0]], "relaxed_in": "r²SCAN+rVV10", "starting_structure": "a calculated one from the Alexandria database"}, "values": {"refractive_index_at_long_wavelengths": 1.7, "electronic_permittivity": 2.89, "refractive_index_at_589_nm": 1.72, "abbe_number": 47, "onset_of_direct_absorption_at_1_per_μm_eV": 6.91, "onset_above_band_gap_eV": 0.17, "onset_of_direct_absorption_at_10_per_μm_eV": 7.05, "direct_absorption_at_589_nm_per_μm": 0, "efficiency_of_an_ideal_solar_cell_0.5_μm_thick_by_direct_absorption_percent": 0.0}, "ground_state": {"method": "r²SCAN+rVV10", "program": "dft", "energy_above_hull_meV_per_atom": 0, "magnetic_order": "none"}, "notes_on_the_results": {"notes": ["Every transition is moved up by 0.94 eV, which makes the least direct gap 6.74 eV, as in HSE06. That is also its band gap.", "The transition across r²SCAN+rVV10's least direct gap, at Γ, is forbidden or nearly so: its Kane energy 2|p|²/m is under 0.01 eV. The first transition at that point whose mean Kane energy is 1 eV or more lies 0.23 eV higher.", "Up to 14 eV, the mean ε₂, smoothed by 0.1 eV, has peaks of 4.5 at 7.4 eV, 5.4 at 10.3 eV and 2.9 at 13.6 eV.", "Spin–orbit coupling, which is left out, narrows the band gap by 0.08 eV, and may move the onsets by as much."]}, "run_times": {"this_property": ["HSE06 single point with band energies (10 atoms, 3×3×3 k-mesh, bands at 3 k-points): 18 s on 16 vCPUs (Intel Xeon).", "r²SCAN+rVV10 single point with independent-particle optics (10 atoms, 4×4×4 k-mesh, 101 bands, k·p interpolation between the k-points): 34 s on 4 vCPUs (Intel Xeon).", "r²SCAN+rVV10 single point with independent-particle optics (10 atoms, 4×4×4 k-mesh, 1 k-point for the optics, 36 empty bands): 21 s on 4 vCPUs (Intel Xeon).", "Together these used 8.5 vCPU-minutes."]}}